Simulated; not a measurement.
{"formula": "Cd2TiO4", "space_group": "Fd-3m", "property": "refractive index and optical absorption", "method": {"name": "r²SCAN by independent particles, moved to HSE06's gap, without excitons, local fields, phonons or spin–orbit coupling", "program": "dft", "known_error": "In our tests on 54 crystals with direct gaps over 1.2 eV, it missed the refractive index measured below the gap by 3% on average, while Abbe numbers were about a quarter too high, and absorption near the edge was often only half the measured."}, "notes": ["The onsets share the error of HSE06's gap. In our tests on 25 oxides of early transition metals to which it gave 2 to 4 eV, HSE06 missed the measured gap, mostly an edge of absorption, by 0.4 eV on average, and was usually too wide.", "The remaining notes are on the crystal's structure and ground state.", "The gap in r²SCAN is typically 20 to 30% too narrow, by our tests."], "values": {"refractive_index_at_long_wavelengths": 2.06, "electronic_permittivity": 4.24, "refractive_index_at_589_nm": 2.11, "abbe_number": 30, "onset_of_direct_absorption_at_1_per_μm_eV": 4.94, "onset_above_band_gap_eV": 1.01, "onset_of_direct_absorption_at_10_per_μm_eV": 5.16, "direct_absorption_at_589_nm_per_μm": 0, "efficiency_of_an_ideal_solar_cell_0.5_μm_thick_by_direct_absorption_percent": 0.0}, "structure": {"origin_choice": 2, "cell": {"a": 8.991}, "sites": [["Cd", "16c", 0, 0, 0], ["Ti", "8b", 0.375, 0.375, 0.375], ["O", "32e", 0.2567, 0.2567, 0.2567]], "relaxed_in": "r²SCAN", "starting_structure": "a calculated one, made by putting other elements into a structure from the Materials Project or the Crystallography Open Database and relaxing it with the learned potential PET-OMat"}, "ground_state": {"method": "r²SCAN", "program": "dft", "energy_above_hull_meV_per_atom": 49, "magnetic_order": "none"}, "notes_on_the_results": {"notes": ["Every transition is moved up by 0.99 eV, which makes the least direct gap 3.93 eV, as in HSE06. That is also its band gap.", "The transition across r²SCAN's least direct gap, at Γ, is forbidden or nearly so: its Kane energy 2|p|²/m is under 0.01 eV. The first transition at that point whose mean Kane energy is 1 eV or more lies 1.16 eV higher.", "Direct absorption that is under 1 per μm, but can still matter in a thick piece, begins at the least direct gap of 3.93 eV.", "Up to 11 eV, the mean ε₂, smoothed by 0.1 eV, has peaks of 2.2 at 5.4 eV, 9.4 at 6.9 eV and 6.7 at 7.7 eV."]}, "run_times": {"this_property": ["HSE06 single point (14 atoms, 4×4×4 k-mesh): 14 s on 16 vCPUs (Intel Xeon).", "r²SCAN single point with independent-particle optics (14 atoms, 5×5×5 k-mesh, 127 bands, k·p interpolation between the k-points): 27 s on 4 vCPUs (Intel Xeon).", "r²SCAN single point with independent-particle optics (14 atoms, 5×5×5 k-mesh, 1 k-point for the optics, 32 empty bands): 9 s on 4 vCPUs (Intel Xeon).", "Together these used 6.1 vCPU-minutes."]}}